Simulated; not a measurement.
{"formula": "Si(CN2)2", "space_group": "Pn-3m", "property": "Seebeck coefficient against doping and temperature", "of": {"carriers": "holes"}, "method": {"name": "Boltzmann equation at a constant relaxation time, on HSE06's bands with spin–orbit coupling, as our own script fitted them to its levels and r²SCAN's", "program": "The DFT code and BoltzTraP2 26.3.1"}, "notes": ["BoltzTraP2 interpolated the bands from 106 k-points that symmetry leaves distinct, and misses further points near the edges by about 1 meV.", "Each mass is that of one parabolic band with as many holes and the same conductivity or Seebeck coefficient.", "While one sign of carrier conducts, the coefficient depends on how the relaxation time changes with energy, and not on its length. The second set of values has scattering in proportion to the density of states, which in doped crystals missed measurements by more, nearly always falling short, and sometimes had the wrong sign.", "Doping only moves the Fermi level in the static crystal's bands, which is crude at 10²¹ per cm³. Phonon drag and polarons are left out, and whether the crystal can be so doped or so heated isn't calculated.", "The remaining notes are on the crystal's structure and ground state.", "The gap in r²SCAN is typically 20 to 30% too narrow, by our tests."], "caution": "Some of these results are doubtful; see the notes after them.", "structure": {"origin_choice": 2, "cell": {"a": 6.641}, "sites": [["Si", "2a", 0.25, 0.25, 0.25], ["C", "4b", 0, 0, 0], ["N", "8e", 0.1043, 0.1043, 0.1043]], "relaxed_in": "r²SCAN", "starting_structure": "a calculated one from the Materials Project"}, "values": {"net_doping_per_cm3": [1e+18, 1e+19, 1e+20, 1e+21], "seebeck_coefficient_microvolt_per_K": {"300 K": [717, 519, 321, 126], "600 K": [772, 574, 375, 177], "900 K": [802, 603, 405, 206]}, "seebeck_coefficient_with_scattering_by_density_of_states_microvolt_per_K": {"300 K": [697, 499, 304, 123], "600 K": [768, 570, 372, 176], "900 K": [801, 602, 404, 206]}, "conductivity_over_relaxation_time_1e18_per_ohm_m_s": {"300 K": [0.026, 0.26, 2.6, 25], "600 K": [0.023, 0.23, 2.3, 23], "900 K": [0.022, 0.22, 2.2, 21]}, "fermi_level_below_the_valence_band_top_eV": {"300 K": [-0.15, -0.09, -0.03, 0.05], "600 K": [-0.36, -0.24, -0.12, 0.02], "900 K": [-0.57, -0.39, -0.21, -0.01]}, "conductivity_mass_in_electron_masses": {"300 K": [1.1, 1.1, 1.1, 1.1], "600 K": [1.2, 1.2, 1.2, 1.3], "900 K": [1.3, 1.3, 1.3, 1.4]}, "seebeck_mass_in_electron_masses": {"300 K": [5.7, 5.7, 5.6, 4.8], "600 K": [4.3, 4.3, 4.3, 3.9], "900 K": [3.6, 3.6, 3.6, 3.4]}, "highest_power_factor_over_relaxation_time_1e10_W_per_m_K2_s": {"300 K": 42, "600 K": 70, "900 K": 88}, "doping_at_that_power_factor_per_cm3": {"300 K": 6e+20, "600 K": 1e+21, "900 K": 1e+21}, "seebeck_coefficient_at_that_power_factor_microvolt_per_K": {"300 K": 174, "600 K": 180, "900 K": 206}, "gap_of_these_bands_eV": 5.54}, "ground_state": {"method": "r²SCAN", "program": "dft", "energy_above_hull_meV_per_atom": 222, "magnetic_order": "none"}, "notes_on_the_results": {"notes": ["The bands are r²SCAN's, corrected by a fit to HSE06's own levels at 56 k-points. Near the edges the fit misses a point that is left out of it by about 17 meV, on average.", "The bands have a gap of 5.54 eV, against a gap of 4.82 eV in r²SCAN with spin–orbit coupling.", "Within 0.3 eV of their top, the valence bands have maxima at Γ (one valley, shared by 3 bands) and at R (one valley, shared by 2 bands, 0.02 eV lower). Near the conduction band's bottom the fit misses one of HSE06's own levels by 25 meV. Valleys with a barrier of under 15 meV between them count as one.", "The highest power factor is sought among the dopings of 10¹⁷ to 10²¹ per cm³ that give the coefficient the carriers' own sign, and leave the Fermi level within 0.5 eV of the gap. At 900 K it is still rising at one of those limits."], "on_the_method": {"known_error": "In our only tests with gaps over 1 eV in r²SCAN, on three oxides and TiCoSb, whose gaps reach 2.2 eV, it fell short of all 14 measured coefficients, typically by a third."}}, "run_times": {"this_property": ["r²SCAN+SOC single point with band energies, 3 runs (14 atoms, 32 k-points): from 5 s (bands at 14 k-points) to 17 s (bands at 65 k-points) on 16 vCPUs (AMD EPYC), summing to 35 s.", "r²SCAN+SOC single point with band energies, 2 runs (14 atoms, 32 k-points): 11 s (bands at 4 k-points) and 12 s (bands at 2 k-points) on 4 vCPUs (AMD EPYC).", "Gaussian-process model of a hybrid's correction to the bands, 4 runs: 1 to 2 s each on 4 vCPUs (AMD EPYC), summing to 7 s.", "HSE06+SOC single point with band energies, 3 runs (14 atoms, 3×3×3 k-mesh, light settings): from 81 s (bands at 16 k-points) to 1.7 min (bands at 20 k-points) on 16 vCPUs (AMD EPYC), summing to 4.6 min.", "BoltzTraP2, band interpolation and Boltzmann transport (14 atoms, 10 bands, 106 irreducible k-points): 5 s on 4 vCPUs (AMD EPYC).", "BoltzTraP2, band interpolation and search for valleys (14 atoms, 10 bands, 106 irreducible k-points): 5 s on 4 vCPUs (AMD EPYC).", "Together these used 86 vCPU-minutes."]}}